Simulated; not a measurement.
{"formula": "Na2YReN4", "space_group": "I2_12_12_1", "property": "orbital make-up of the electronic states", "method": {"name": "r²SCAN, with Löwdin's projections of the states", "program": "our DFT code", "known_error": "In our tests on 61 crystals, our DFT code and VASP agreed within 0.05 eV on a centre and 1 point on a share nine times in ten, but another choice of orbitals often changes a share by 10 to 60% of itself, and typically moves a centre by 0.1 eV, or by 0.3 for an early metal's d and 0.7 for a metal's p."}, "notes": ["Our DFT code projects the states on free atoms' orbitals, made orthogonal by Löwdin's method, and our own script averages over energy, so counts and shares are approximate.", "A shell's centre is the mean energy of the middle 80% of its filled states, over all its element's atoms, and its marks are the means around their 10% and 90% points. Its count includes its share of the bonds, so a formally empty shell has one too.", "What a shell has below the lowest energy that is counted, as in the 2s bands of N, O and F, is left out, so its count can be short.", "Energies are from the valence-band top, and states are counted down to −12 eV. A shell may have gaps between its marks, so its centre is a mean and needn't be a level. Weight in a distant band can pull a mark far out, and the centre too.", "The shares of the highest filled and the lowest empty state are means over any states that are degenerate with them. Those within 0.3 eV can differ, since a flatter band nearby can outweigh that state.", "The rest of the states lies in shells that aren't named, such as most elements' outer s, or in no orbital, as between the atoms. Most metals' empty p shells aren't projected on, so their neighbours' counts and shares take in part of that weight.", "The d shell of Y is wide enough to take in part of the neighbours' states, so its weight in the filled states can be too high.", "These states are calculated without spin–orbit coupling, which would split Re 5d.", "The remaining notes are on the crystal's structure and ground state.", "The gap in r²SCAN is typically 20 to 30% too narrow, by our tests."], "values": {"filled_shells": {"Y 4d": {"electrons_per_atom": 1.4, "centre_eV": -2.43, "lower_mark_eV": -4.4, "upper_mark_eV": -0.7}, "Re 5d": {"electrons_per_atom": 4.2, "centre_eV": -4.16, "lower_mark_eV": -4.7, "upper_mark_eV": -3.3}, "N 2p": {"electrons_per_atom": 4.1, "centre_eV": -2.15, "lower_mark_eV": -4.4, "upper_mark_eV": -0.4}}, "shares_within_0.3_eV_of_the_valence_band_top_percent": {"N 2p": 94, "Y 4d": 2, "Re 5d": 1, "the rest": 3}, "shares_within_0.3_eV_of_the_conduction_band_bottom_percent": {"Y 4d": 40, "Re 5d": 30, "N 2p": 19, "the rest": 11}, "shares_of_the_highest_filled_state_percent": {"N 2p": 96, "Y 4d": 1, "the rest": 2}, "shares_of_the_lowest_empty_state_percent": {"Y 4d": 39, "Re 5d": 32, "N 2p": 17, "the rest": 12}}, "structure": {"cell": {"a": 6.918, "b": 7.503, "c": 8.865}, "sites": [["Na", "4a", 0.0518, 0, 0.25], ["Na", "4b", 0.25, 0.7713, 0], ["Y", "4b", 0.25, 0.2366, 0], ["Re", "4a", 0.6122, 0, 0.25], ["N", "8d", 0.0102, 0.0255, 0.9351], ["N", "8d", 0.2289, 0.3105, 0.2489]], "relaxed_in": "r²SCAN", "starting_structure": "a calculated one from the Alexandria database"}, "ground_state": {"method": "r²SCAN", "program": "our DFT code", "energy_above_hull_meV_per_atom": 38, "magnetic_order": "none"}, "run_times": {"this_property": ["Our DFT code, r²SCAN single point with density of states (16 atoms, 5×5×5 k-mesh, 11×11×11 k-mesh for the density of states): 61 s on 16 vCPUs (Intel Xeon)."]}}